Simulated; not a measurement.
{"formula": "Ag2Cu2Cl7", "space_group": "P-1", "property": "relaxed structure and formation energy", "method": {"name": "r²SCAN+U+rVV10 (U = 3 eV on Cu)", "program": "dft", "known_error": "On oxides, oxysalts and halides of mono- and divalent Cu in our tests, each left out of the fit of its elements' energies, it missed measured formation enthalpies by 0.02 eV per atom on average. Its competing phases and elements may have used any of our builds. Put on one zero, their energies agreed within 0.13 meV per atom in nine of ten, but about one magnetic run in fifty ended in another state."}, "notes": ["A learned potential took the relaxation's first steps, and DFT finished it. No distortion of lower symmetry was looked for, except any that an order of spins or orbitals brings, so the crystal may be unstable against one.", "The hull is built from a list of measured and predicted phases of these elements, in the same method. Most of those were relaxed by a learned potential and then loosely by DFT, which in a few left the potential's cell as it was.", "The energies of the metals with a U, and of O₂, F₂ and Cl₂, each have a shift that is fitted to measured formation enthalpies.", "A label such as Cl1 counts that element's sites, in the structure's order.", "The formation energy is relative to fcc Ag, Cu's fitted energy and Cl₂'s fitted energy.", "Our list of phases has no other structure of this formula, so none was compared.", "Its gap is called direct or indirect in the zone of the magnetic cell, which is twice as large as the crystal's primitive cell and folds its bands.", "In our tests on five chlorides and bromides, the gap in r²SCAN with a U was up to 1.5 eV too narrow.", "r²SCAN+U+rVV10 can choose the wrong magnetic order, or give one to a crystal that really has none.", "Where Cu is beyond divalent, the gap and the moments can be false: r²SCAN with a U gave both to LaCuO₃, whose films are paramagnetic metals (Wang et al., arXiv:2504.07369, 2025)."], "caution": "Some of these results are doubtful; see the notes after them.", "values": {"formation_energy_eV_per_atom": -0.569, "energy_above_hull_meV_per_atom": 102, "band_gap_eV": 0.12, "gap_is_direct": false, "least_direct_gap_eV": 0.18, "density_g_per_cm3": 3.69, "volume_Å3_per_atom": 24.15, "magnetic_order": "antiferromagnetic", "kind_of_order_is_decided_in_this_method": true, "net_moment_μB_per_formula_unit": 0.0, "dimensions_of_bonding": 3, "is_polar": false, "nearest_neighbours_Å": {"Cu–Cl": 2.28, "Ag–Cl": 2.47}, "neighbours": {"Ag": "6 Cl at 2.47 to 3.03 Å", "Cu": "5 Cl at 2.28 to 2.50 Å [CuCl₅ trigonal bipyramid]", "Cl1": "2 Cu at 2.28 Å (180° apart)", "Cl2": "2 Cu at 2.32 and 2.50 Å and 2 Ag at 2.71 and 3.03 Å", "Cl3": "1 Cu at 2.29 Å and 2 Ag at 2.47 and 2.71 Å", "Cl4": "1 Cu at 2.31 Å and 2 Ag at 2.50 and 2.61 Å"}, "shortest_distances_of_other_pairs_Å": {"Cu–Cu": 3.53, "Ag–Cu": 3.63, "Ag–Ag": 3.82}, "lowest_mixture_of_other_formulas": [{"formula": "CuCl2", "space_group": "C2/m", "share_of_atoms": 0.545, "formation_energy_eV_per_atom": -0.754, "structure_is_from": "the Materials Project"}, {"formula": "Ag3Cl5", "space_group": "C2/m", "share_of_atoms": 0.242, "formation_energy_eV_per_atom": -0.551, "structure_is_by_analogy": true}, {"formula": "Ag3Cl4", "space_group": "P-1", "share_of_atoms": 0.212, "formation_energy_eV_per_atom": -0.596, "structure_is_by_analogy": true}], "energy_above_that_mixture_meV_per_atom": 102}, "structure": {"cell": {"a": 6.347, "b": 6.673, "c": 6.892, "alpha": 65.76, "beta": 89.07, "gamma": 86.5}, "sites": [["Ag", "2i", 0.4909, 0.3057, 0.2949], ["Cu", "2i", 0.1306, 0.2847, 0.7166], ["Cl", "1a", 0, 0, 0], ["Cl", "2i", 0.2371, 0.5763, 0.4148], ["Cl", "2i", 0.2551, 0.4347, 0.9347], ["Cl", "2i", 0.2558, 0.0484, 0.5669]], "relaxed_in": "r²SCAN+U+rVV10 (U = 3 eV on Cu)", "before_relaxation": {"source": "a calculated one from the Alexandria database", "space_group": "C2/m", "cell": {"a": 7.368, "b": 12.004, "c": 6.472, "beta": 92.21}, "sites": [["Ag", "4g", 0, 0.31, 0], ["Cu", "4i", 0.2839, 0, 0.3748], ["Cl", "2c", 0, 0, 0.5], ["Cl", "4i", 0.416, 0, 0.728], ["Cl", "8j", 0.2364, 0.1754, 0.2279]]}}, "notes_on_the_results": {"notes": ["The crystal's relaxation began in space group C2/m with 11 atoms in the primitive cell, and didn't keep that symmetry.", "Through its 6 Cl, Ag shares edges with 3 Ag and 2 Cu, and corners with 4 Cu. Through its 5 Cl, Cu shares edges with 2 Ag and 1 Cu, and corners with 4 Ag and 1 Cu (Cu–Cl–Cu 180°).", "Occupations of the d shells' natural orbitals, out of 1 for each spin, with U = 3 eV on Cu: Cu, majority 1.00 × 3, 0.99, 0.98 and minority 1.00 × 3, 0.99, 0.52.", "The electrons with a U may settle in several states, and this is the lowest that a search found in this cell."]}, "run_times": {"relaxation_and_ground_state": ["The learned potential PET-MAD, first guess at the structure, which DFT may not use (11 atoms): 14 s on 4 vCPUs (Intel Xeon).", "r²SCAN+U+rVV10 single point, 3 runs (11 atoms): from 19 s (120 k-points, light settings) to 20 s (32 k-points, spin-polarised) on 4 vCPUs (Intel Xeon), summing to 59 s.", "r²SCAN+U+rVV10 single point, 33 runs (spin-polarised): from 11 s (11 atoms, 36 k-points) to 1.8 min (22 atoms, 192 k-points) on 16 vCPUs, summing to 17 min.", "r²SCAN+U+rVV10 search for the lowest filling of the orbitals, 2 runs (11 atoms, 12 k-points, spin-polarised, light settings): 3.1 to 12 min each on 4 vCPUs (Intel Xeon).", "r²SCAN+U+rVV10 search for the lowest filling of the orbitals (22 atoms, 9 k-points, spin-polarised, light settings): 24 s on 16 vCPUs (Intel Xeon).", "r²SCAN+U+rVV10 relaxation, 5 runs (spin-polarised): from 22 s (11 atoms, 150 k-points, 6 steps) to 2.1 min (22 atoms, 90 k-points, 8 steps) on 16 vCPUs, summing to 5.8 min.", "r²SCAN+U+rVV10 single point with band energies, 3 runs (22 atoms, 192 k-points, spin-polarised): from 2.3 min (bands at 15 k-points) to 4.0 min (bands at 143 k-points) on 16 vCPUs (Intel Xeon), summing to 10 min.", "Together these used 10 vCPU-hours."]}}